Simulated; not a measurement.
{"formula": "BaSrAuO3", "space_group": "C2/m", "property": "relaxed structure and formation energy", "method": {"name": "r²SCAN", "program": "dft", "known_error": "On oxides and halides in our tests, it missed measured formation enthalpies by 0.07 eV per atom and volumes by 1% on average. Its competing phases and elements may have used any of our builds. Put on one zero, their energies agreed within 0.13 meV per atom in nine of ten, but about one magnetic run in fifty ended in another state."}, "notes": ["A learned potential took the relaxation's first steps, and DFT finished it. No distortion of lower symmetry was looked for, except any that an order of spins or orbitals brings, so the crystal may be unstable against one.", "The hull is built from a list of measured and predicted phases of these elements, in the same method. Most of those were relaxed by a learned potential and then loosely by DFT, which in a few left the potential's cell as it was.", "In our tests the cohesive energies of 22 transition metals missed by 0.4 eV per atom on average, and a compound carries its elements' errors in proportion.", "A label such as O1 counts that element's sites, in the structure's order.", "The formation energy is relative to bcc Ba, fcc Sr (ferromagnetic in r²SCAN, unlike the real metal; the moments lower that metal by about 8 meV per Sr atom), fcc Au and O₂ molecules.", "Our list of phases has no other structure of this formula, so none was compared.", "Its gap is called direct or indirect in the zone of the magnetic cell, which is twice as large as the crystal's primitive cell and folds its bands.", "The calculation leaves out spin–orbit coupling, which may narrow its gap.", "r²SCAN can choose the wrong magnetic order, or give one to a crystal that really has none."], "caution": "Some of these results are doubtful; see the notes after them.", "values": {"formation_energy_eV_per_atom": -2.055, "energy_above_hull_meV_per_atom": 78, "cohesive_energy_eV_per_atom": 4.68, "band_gap_eV": 0.06, "gap_is_direct": true, "least_direct_gap_eV": 0.06, "density_g_per_cm3": 7.56, "volume_Å3_per_atom": 17.2, "magnetic_order": "antiferromagnetic", "kind_of_order_is_decided_in_this_method": false, "net_moment_μB_per_formula_unit": 0.0, "dimensions_of_bonding": 3, "is_polar": false, "nearest_neighbours_Å": {"Au–O": 2.07, "Sr–O": 2.47, "Ba–O": 2.55}, "neighbours": {"Ba": "7 O at 2.55 to 2.92 Å", "Sr": "7 O at 2.47 to 2.80 Å", "Au": "4 O (1 at 2.07, 1 at 2.08 and 2 at 2.19 Å) [AuO₄ square]", "O1": "2 Au at 2.19 Å (179° apart), 2 Sr at 2.53 and 2.56 Å and 2 Ba at 2.69 and 2.73 Å", "O2": "1 Au at 2.08 Å, 3 Sr (1 at 2.47 and 2 at 2.79 Å) and 2 Ba at 2.90 Å", "O3": "1 Au at 2.07 Å, 3 Ba (1 at 2.55 and 2 at 2.92 Å) and 2 Sr at 2.80 Å"}, "shortest_distances_of_other_pairs_Å": {"Sr–Au": 3.35, "Au–Au": 3.42, "Ba–Au": 3.45, "Ba–Sr": 3.61, "Ba–Ba": 3.77, "Sr–Sr": 3.8}, "lowest_mixture_of_other_formulas": [{"formula": "BaSr4Au2O8", "space_group": "I4/mmm", "share_of_atoms": 0.5, "formation_energy_eV_per_atom": -2.191, "structure_is_from": "our own calculations"}, {"formula": "Ba2AuO3", "space_group": "Cmcm", "share_of_atoms": 0.4, "formation_energy_eV_per_atom": -2.098, "structure_is_by_analogy": true}, {"formula": "SrO", "space_group": "Fm-3m", "share_of_atoms": 0.067, "formation_energy_eV_per_atom": -2.976, "structure_is_from": "the Materials Project"}, {"formula": "Au", "share_of_atoms": 0.033}], "energy_above_that_mixture_meV_per_atom": 78}, "structure": {"cell": {"a": 13.445, "b": 4.377, "c": 7.283, "beta": 105.53}, "sites": [["Ba", "4i", 0.1453, 0, 0.0747], ["Sr", "4i", 0.1467, 0, 0.5709], ["Au", "4i", 0.4982, 0, 0.7342], ["O", "4i", 0.0005, 0, 0.2682], ["O", "4i", 0.3375, 0, 0.6582], ["O", "4i", 0.3421, 0, 0.1844]], "relaxed_in": "r²SCAN", "before_relaxation": {"source": "a calculated one from the Alexandria database", "space_group": "C2/m", "cell": {"a": 13.591, "b": 4.435, "c": 7.405, "beta": 105.68}, "sites": [["Ba", "4i", 0.1455, 0, 0.0751], ["Sr", "4i", 0.1464, 0, 0.5709], ["Au", "4i", 0.4978, 0, 0.7342], ["O", "4i", 0.0007, 0, 0.2686], ["O", "4i", 0.3366, 0, 0.6583], ["O", "4i", 0.342, 0, 0.1838]]}}, "notes_on_the_results": {"notes": ["Through its 7 O, Ba shares faces with 2 Sr, edges with 5 Ba, 2 Sr and 4 Au, and corners with 6 Sr and 1 Au. Through its 7 O, Sr shares faces with 2 Ba, edges with 2 Ba, 5 Sr and 4 Au, and corners with 6 Ba and 1 Au. Through its 4 O, Au shares edges with 4 Ba and 4 Sr, and corners with 1 Ba, 1 Sr and 2 Au (Au–O–Au 179°).", "The magnetic order is undecided, since the lowest states are too close to rank with confidence.", "Its bands and formation energy have no values with spin–orbit coupling, since the further runs for that didn't find the crystal's gap again, even without the coupling. Those runs have no gap, with the coupling or without it.", "In r²SCAN, a gap as narrow as this crystal's is often half the real one, or less."]}, "run_times": {"relaxation_and_ground_state": ["The learned potential PET-MAD, first guess at the structure, which DFT may not use (12 atoms): 13 s on 4 vCPUs (AMD EPYC).", "r²SCAN single point, 8 runs (12 atoms): from 9 s (108 k-points, light settings) to 28 s (108 k-points, spin-polarised, light settings) on 4 vCPUs (AMD EPYC), summing to 2.0 min.", "r²SCAN single point, 13 runs: from 11 s (24 atoms, 60 k-points, spin-polarised, light settings) to 71 s (24 atoms, 256 k-points, spin-polarised) on 16 vCPUs (AMD EPYC), summing to 4.3 min.", "r²SCAN relaxation (12 atoms, 200 k-points, 6 steps): 14 s on 16 vCPUs (AMD EPYC).", "r²SCAN single point, 2 runs (24 atoms, 112 k-points, spin-polarised): 3.9 to 4.2 min each on 16 vCPUs (AMD EPYC).", "r²SCAN single point, 2 runs (24 atoms, 245 k-points, spin-polarised): 5.8 to 6.3 min each on 32 vCPUs (AMD EPYC).", "r²SCAN single point with band energies, 8 runs (24 atoms, spin-polarised): from 28 s (75 k-points, bands at 16 k-points) to 3.5 min (256 k-points, bands at 306 k-points) on 16 vCPUs (AMD EPYC), summing to 15 min.", "r²SCAN+SOC single point with band energies (24 atoms, 75 k-points, bands at 16 k-points): 12 min on 16 vCPUs (AMD EPYC).", "Together these used 17 vCPU-hours."]}}